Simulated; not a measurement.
{"film": "amorphous Si₄O₅N₂", "guest": "Mo", "method": "Plane-wave PAW DFT in our DFT code, at Γ, in fixed periodic cells with one added atom of the guest. Many starts were proposed by a learned potential, and r²SCAN found every structure here, with a cutoff of 330 eV, coarse grids and a held total spin. Energies are single points at those structures, with a free spin and the program's search for lower electronic states, in r²SCAN, r²SCAN+rVV10 and PBEsol at 570 eV, and in HSE06 and DD-PBE0 at 510 eV. (The cutoffs are smooth, and the program's warnings quote their upper ends, 10% higher.) Another method may prefer another site, spin or path than r²SCAN's. DD-PBE0 is PBE0 with 1/ε∞ of exact exchange, here 0.39. A full shell with a wide gap was tested for a magnetic state only in r²SCAN. There is no spin–orbit coupling, and no thermal or zero-point term. A cell's highest filled and lowest empty Kohn–Sham levels are given where they lie at the guest, shifted for its images, which can put them outside the gap.", "cells": "The film is modelled by 6 periodic cells, with no surface, which were chosen from 32 for a low energy, a wide gap and few dangling bonds. First learned NEP potentials quenched them from the melt at a median rate of about 4 K/ps and a chosen density, with springs against gas molecules, and the learned PET-MAD-S 1.6 annealed those. r²SCAN, in an earlier build of our DFT code, then aged each by keeping whichever of over 100 local disturbances lowered it, and r²SCAN+rVV10 relaxed it to zero stress. This record uses 2 of them.", "check_against_measurements": "We found no measured energy of solution or charge level to check these against. Ten ions' bonds in silica, two silicate glasses and As₂Se₃ were a mean of 3.7% from those in X-ray absorption, and mostly too long, which missed our mark of 3%. The measured ions have compensating charges nearby, which these lack, and six are in a glass of another composition.", "known_errors": "Cells scatter by a median 0.14 eV, and in 10 trials another seed's first search moved the stablest energy by a mean of 0.15 eV (each about 6% of a typical one), and at worst by 0.65 eV. In cells four times as large, 9 energies at charge +1 moved by a mean of 0.02 eV (about 1%), 16 at +2 by 0.10 eV (2%), and 10 at higher charges by 0.25 eV (5%), and at worst by 0.53 eV. About a tenth of charged sites have a potential that is centred away from the guest, and can be further off. VASP's r²SCAN, at the same structures, differed from 21 energies of solution by a mean of 0.04 eV (1.5%). A search twice as hard found a site over 0.1 eV lower for 16 of 81 charges, and ended that much higher for 3. Real films have rarer and deeper sites, and other defects, than a few small cells do, and their density may differ.", "film_alone": {"atoms_in_a_cell": {"N": 20, "O": 50, "Si": 40}, "density_g_per_cm3": 2.5, "r²SCAN_permittivity_at_Γ_as_a_median_of_three_cells": {"static": 4.71, "optical": 2.55}, "gap_at_Γ_eV": {"r²SCAN": 4.7, "r²SCAN+rVV10": 4.6, "PBEsol": 4.09, "HSE06": 5.65, "DD-PBE0": 7.7}}, "definitions": "An energy of solution is that of moving one atom from its own crystal (bcc Mo, relaxed in each semilocal method on a dense mesh), or from the vacuum, to the lowest site found in a cell. Any electrons go to or from the middle of that method's gap. A real contact sets another Fermi level, and each eV higher adds the charge × 1 eV, so a negative energy needn't mean that the metal dissolves. A charge is the whole cell's, and needn't be the guest's oxidation state. Its images are corrected by Kumagai and Oba's scheme. Charges from 0 to +3 were tried. A learned potential relaxed over 100 starts in a cell, in its voids and its bonds, and at each charge r²SCAN relaxed the lowest few and some others. The guest replaces no atom, so a slow reaction with the film could end lower. A charge has values only if r²SCAN leaves no loose electron, hole or spin in the film in at least half of the cells, though the film's own bonds may take up or give a pair of electrons. A level under 0 or over the gap lies in a band. Two of the film's atoms count as bonded up to 0.33 Å over their covalent radii's sum, unless both are Si, Ge, B or P and they share two or more N, O or C neighbours. A bond is listed as broken or made only if their distance also changes by over 0.5 Å, and a metal's contacts with metals, Si or Ge aren't listed.", "stablest_charge_at_mid-gap": {"r²SCAN": "0", "r²SCAN+rVV10": "0", "PBEsol": "0", "HSE06": "0", "DD-PBE0": "0"}, "its_mean_energy_of_solution_eV": {"from_its_crystal": {"r²SCAN": 2.89, "r²SCAN+rVV10": 2.86, "PBEsol": 3.88}, "from_the_free_atom": {"r²SCAN": -2.72, "r²SCAN+rVV10": -3.13, "PBEsol": -3.24, "HSE06": -2.46, "DD-PBE0": -2.37}}, "references'_moments_μB": {"the_free_atom": 6.0}, "mean_charge_levels_over_the_valence_edge_eV": {"r²SCAN": {"+3/+2": -0.11, "+2/+1": 1.27, "+1/0": 1.69}, "r²SCAN+rVV10": {"+3/+2": -0.1, "+2/+1": 1.28, "+1/0": 1.7}, "PBEsol": {"+3/+2": -0.07, "+2/+1": 0.78, "+1/0": 1.72}, "HSE06": {"+3/+2": 0.41, "+2/+1": 2.02, "+1/0": 2.3}, "DD-PBE0": {"+3/+2": 1.34, "+2/0": 3.36}}, "methods_agree_on": {"the_stablest_charge": true, "the_sign_from_its_crystal": true, "the_sign_from_the_free_atom": true}, "by_charge": {"0": {"mean_from_its_crystal_eV": {"r²SCAN": 2.89, "r²SCAN+rVV10": 2.86, "PBEsol": 3.88}, "mean_from_the_free_atom_eV": {"r²SCAN": -2.72, "r²SCAN+rVV10": -3.13, "PBEsol": -3.24, "HSE06": -2.46, "DD-PBE0": -2.37}, "r²SCAN_lowest_sites": {"cell 1": {"from_its_crystal_eV": 3.42, "film's_bonds_changed": {"broken": {"Si–N": 1}}, "neighbours_Å": "N 2.06, Si 2.45, N 2.50", "guest's_Bader_charge_e": 0.83, "cell's_moment_μB": 4.0, "guest's_Hirshfeld_moment_μB": 3.51, "highest_filled_level": {"over_the_film's_valence_edge_eV": 2.18, "share_on_the_guest": 0.65}, "lowest_empty_level": {"over_the_film's_valence_edge_eV": 4.46, "share_on_the_guest": 0.63}, "atoms_within_3.6_Å_of_the_guest_xyz": "N -0.84 0.41 1.84; Si -1.78 -1.68 0.21; N 0.07 -0.67 -2.41; Si -2.54 0.23 1.96; O -3.06 -0.71 0.71; O 2.74 -1.15 -1.51; Si -0.68 0.72 -3.24; Si 1.56 -1.67 -2.51; N -1.15 2.17 -2.35; N -2.03 -2.42 -1.34; Si -0.81 -2.23 -2.49; Si -0.81 -0.10 3.46"}, "cell 2": {"from_its_crystal_eV": 2.36, "film's_bonds_changed": {"broken": {"Si–N": 1}}, "neighbours_Å": "N 2.12, O 2.39, Si 2.48, O 2.62", "guest's_Bader_charge_e": 0.95, "cell's_moment_μB": 4.0, "guest's_Hirshfeld_moment_μB": 3.43, "highest_filled_level": {"over_the_film's_valence_edge_eV": 1.67, "share_on_the_guest": 0.68}, "lowest_empty_level": {"over_the_film's_valence_edge_eV": 4.01, "share_on_the_guest": 0.56}, "atoms_within_3.6_Å_of_the_guest_xyz": "N -1.77 0.80 -0.85; O 2.08 -0.53 1.05; Si 0.84 2.25 0.62; O -0.93 -2.39 0.55; O 1.91 -1.88 -1.02; Si -2.92 -0.44 -0.77; O 1.44 1.81 2.10; O -3.05 -0.94 0.80; Si 2.37 0.54 2.32; Si -1.83 2.06 -1.96; Si 3.02 -1.58 0.14; Si -0.24 -2.90 1.98; O 2.03 2.88 -0.29; N 0.19 -1.63 -3.16"}}}, "+1": {"mean_from_its_crystal_eV": {"r²SCAN": 3.54, "r²SCAN+rVV10": 3.45, "PBEsol": 4.2}, "mean_from_the_free_atom_eV": {"r²SCAN": -2.07, "r²SCAN+rVV10": -2.53, "PBEsol": -2.92, "HSE06": -1.93, "DD-PBE0": -1.83}, "r²SCAN_lowest_sites": {"cell 1": {"from_its_crystal_eV": 4.0, "charge_correction_in_that_eV": 0.38, "film's_bonds_changed": {"broken": {"Si–N": 1}}, "neighbours_Å": "N 1.97, N 2.43, Si 2.50, N 2.65", "guest's_Bader_charge_e": 1.14, "cell's_moment_μB": 3.0, "guest's_Hirshfeld_moment_μB": 2.76, "highest_filled_level": {"over_the_film's_valence_edge_eV": 0.29, "share_on_the_guest": 0.7}, "lowest_empty_level": {"over_the_film's_valence_edge_eV": 2.01, "share_on_the_guest": 0.62}, "atoms_within_3.6_Å_of_the_guest_xyz": "N -0.48 -0.07 1.91; N 0.50 -1.05 -2.14; Si -1.39 -2.04 0.38; N -0.60 1.67 -1.98; O -2.17 2.03 0.07; Si -0.22 0.28 -3.06; O -2.72 -1.17 0.92; Si -2.22 -0.26 2.18; Si -2.30 1.95 -1.56; N -1.56 -2.84 -1.13; Si -0.34 -2.65 -2.28"}, "cell 2": {"from_its_crystal_eV": 3.09, "charge_correction_in_that_eV": 0.34, "film's_bonds_changed": {"broken": {"Si–N": 1}}, "neighbours_Å": "N 2.00, O 2.35, O 2.36, Si 2.54, O 2.73", "guest's_Bader_charge_e": 1.25, "cell's_moment_μB": 3.0, "guest's_Hirshfeld_moment_μB": 2.7, "highest_filled_level": {"over_the_film's_valence_edge_eV": -0.49, "share_on_the_guest": 0.68}, "lowest_empty_level": {"over_the_film's_valence_edge_eV": 1.32, "share_on_the_guest": 0.63}, "atoms_within_3.6_Å_of_the_guest_xyz": "N -1.76 0.78 -0.55; O 1.85 -0.40 1.38; O 1.61 -1.60 -0.66; Si 0.67 2.28 0.92; O -1.14 -2.33 0.86; Si -3.07 -0.41 -0.41; Si 2.82 -1.46 0.49; N -0.01 -1.55 -2.82; O 1.18 1.87 2.42; Si -1.95 2.14 -1.63; Si 1.61 -1.93 -2.31; O -0.54 2.41 -2.40; O 1.85 2.91 0.03; O -3.18 -0.78 1.17; Si 2.17 0.64 2.68"}}}, "+2": {"mean_from_its_crystal_eV": {"r²SCAN": 4.62, "r²SCAN+rVV10": 4.48, "PBEsol": 5.47}, "mean_from_the_free_atom_eV": {"r²SCAN": -1.0, "r²SCAN+rVV10": -1.51, "PBEsol": -1.65, "HSE06": -1.13, "DD-PBE0": -1.39}, "r²SCAN_lowest_sites": {"cell 1": {"from_its_crystal_eV": 4.46, "charge_correction_in_that_eV": 1.26, "film's_bonds_changed": {"broken": {"Si–N": 1}, "made": {"Si–O": 1}}, "neighbours_Å": "N 2.09, N 2.33, N 2.36, O 2.50", "guest's_Bader_charge_e": 1.35, "cell's_moment_μB": 4.0, "guest's_Hirshfeld_moment_μB": 3.45, "highest_filled_level": {"over_the_film's_valence_edge_eV": 0.17, "share_on_the_guest": 0.61}, "lowest_empty_level": {"over_the_film's_valence_edge_eV": 2.11, "share_on_the_guest": 0.63}, "atoms_within_3.6_Å_of_the_guest_xyz": "N -0.27 -1.45 1.49; N -0.47 1.39 -1.81; N 0.60 -1.38 -1.82; O -1.95 1.53 0.31; Si -0.07 -0.08 -2.78; Si -2.16 1.62 -1.35; Si -1.39 -2.58 0.93; O 0.38 0.38 3.21; Si -0.18 -1.14 3.17; N -1.41 -3.08 -0.72; Si -0.21 -2.97 -1.92; O -3.09 0.33 -1.71"}, "cell 2": {"from_its_crystal_eV": 4.77, "charge_correction_in_that_eV": 1.19, "film's_bonds_changed": {"broken": {"Si–N": 2}, "made": {"Si–O": 1}}, "neighbours_Å": "N 2.12, O 2.22, N 2.28, O 2.48", "guest's_Bader_charge_e": 1.4, "cell's_moment_μB": 4.0, "guest's_Hirshfeld_moment_μB": 3.41, "highest_filled_level": {"over_the_film's_valence_edge_eV": 0.07, "share_on_the_guest": 0.65}, "lowest_empty_level": {"over_the_film's_valence_edge_eV": 2.12, "share_on_the_guest": 0.4}, "atoms_within_3.6_Å_of_the_guest_xyz": "N -0.07 2.07 -0.48; O -0.31 -2.04 0.82; N -1.41 -0.98 -1.50; O 1.48 1.34 1.47; O -2.68 -0.25 0.77; Si -2.74 -0.34 -0.84; Si 1.17 2.67 0.52; O 2.52 -1.53 -0.97; Si -0.49 -2.08 -2.48; O 3.01 -0.59 1.32; Si -0.80 2.79 -1.81; N 0.90 -1.31 -3.14; Si 0.29 -2.75 2.23; Si -0.18 -3.55 0.01"}}}, "+3": {"mean_from_its_crystal_eV": {"r²SCAN": 7.07, "r²SCAN+rVV10": 6.88, "PBEsol": 7.59}, "mean_from_the_free_atom_eV": {"r²SCAN": 1.46, "r²SCAN+rVV10": 0.89, "PBEsol": 0.47, "HSE06": 1.28, "DD-PBE0": 1.12}, "r²SCAN_lowest_sites": {"cell 1": {"from_its_crystal_eV": 7.01, "charge_correction_in_that_eV": 2.87, "film's_bonds_changed": {"broken": {"Si–N": 1}, "made": {"Si–O": 1}}, "neighbours_Å": "N 1.94, N 2.20, N 2.35", "guest's_Bader_charge_e": 1.67, "cell's_moment_μB": 3.0, "guest's_Hirshfeld_moment_μB": 2.78, "lowest_empty_level": {"over_the_film's_valence_edge_eV": -0.41, "share_on_the_guest": 0.59}, "atoms_within_3.6_Å_of_the_guest_xyz": "N -0.60 -1.24 1.36; N 0.26 -1.25 -1.80; N -0.78 1.41 -1.71; Si -0.44 0.03 -2.81; O -2.33 1.66 0.35; Si -1.77 -2.44 0.85; O 0.08 0.52 3.13; Si -2.50 1.70 -1.29; Si -0.55 -0.96 3.15; Si -0.55 -2.87 -1.95; N -1.77 -2.95 -0.78; O 2.96 -1.59 -1.11; Si 1.83 -2.26 -2.05"}, "cell 2": {"from_its_crystal_eV": 7.14, "charge_correction_in_that_eV": 2.77, "film's_bonds_changed": {"broken": {"Si–N": 2}, "made": {"Si–O": 1}}, "neighbours_Å": "N 2.00, O 2.19, N 2.24, O 2.45, O 2.60", "guest's_Bader_charge_e": 1.79, "cell's_moment_μB": 3.0, "guest's_Hirshfeld_moment_μB": 2.68, "lowest_empty_level": {"over_the_film's_valence_edge_eV": -0.47, "share_on_the_guest": 0.63}, "atoms_within_3.6_Å_of_the_guest_xyz": "N -0.34 1.94 -0.30; O -0.51 -1.91 0.94; N -1.60 -0.84 -1.33; O 1.25 1.35 1.62; O 2.09 -1.36 -0.73; Si 0.90 2.70 0.72; O -2.86 -0.08 0.91; Si -2.98 -0.26 -0.68; Si -0.77 -2.00 -2.35; O 2.74 -0.56 1.54; N 0.63 -1.23 -2.98; Si -1.10 2.79 -1.64; O -0.18 -3.19 -1.38; Si -0.46 -3.48 0.17; Si 0.03 -2.65 2.39; Si 2.17 -1.61 -2.37"}}}}, "doubts": ["Some of these results are doubtful; see the notes after them."], "notes_on_the_results": {"doubts": ["No lower charge than the stablest was tried."]}, "run_times": ["the guest's starting places, by geometry alone, 2 runs: 10 to 11 s each on 4 vCPUs (AMD EPYC, Intel Xeon).", "relaxations with a learned potential, and not DFT, 16 runs (111 atoms): 3 to 24 s each on one shared H100.", "relaxations at each charge, in r²SCAN at the searches' cutoff, in our DFT code, 2 runs (111 atoms): 3,752 to 6,837 s each on 16 vCPUs (AMD EPYC 9755, Intel Xeon).", "single points in r²SCAN, then r²SCAN+rVV10, then PBEsol, with the search for lower states, in our DFT code, 10 runs (110 to 111 atoms): 59 to 615 s each on 8 vCPUs (AMD EPYC, Intel Xeon).", "single points in HSE06, then DD-PBE0, with the search for lower states, in our DFT code, 2 runs (110 atoms): 13 s each on one H200.", "single points in HSE06, then DD-PBE0, with the search for lower states, in our DFT code, 8 runs (111 atoms): 28 to 43 s each on one H100.", "relaxations of the film with the guest taken out, in r²SCAN at the searches' cutoff, in our DFT code, 2 runs (110 atoms): 202 to 356 s each on 4 vCPUs (AMD EPYC).", "single points in r²SCAN, with the search for lower states, in our DFT code (110 atoms): 82 s on 8 vCPUs (AMD EPYC).", "the free atom in r²SCAN, in our DFT code (1 atoms): 24 s on 8 vCPUs (AMD EPYC).", "the free atom in r²SCAN+rVV10, in our DFT code (1 atoms): 32 s on 8 vCPUs (AMD EPYC).", "the free atom in PBEsol, in our DFT code (1 atoms): 15 s on 8 vCPUs (AMD EPYC).", "the free atom in HSE06, in our DFT code (1 atoms): 23 s on 8 vCPUs (AMD EPYC).", "the free atom in DD-PBE0, in our DFT code (1 atoms): 85 s on 8 vCPUs (Intel Xeon).", "the guest's own crystal, relaxed in r²SCAN, in our DFT code (1 atoms): 11 s on 8 vCPUs (AMD EPYC).", "the guest's own crystal, relaxed in r²SCAN+rVV10, in our DFT code (1 atoms): 14 s on 8 vCPUs (AMD EPYC).", "the guest's own crystal, relaxed in PBEsol, in our DFT code (1 atoms): 8 s on 8 vCPUs (AMD EPYC)."]}